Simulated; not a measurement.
{"material": "Fm-3m NdSb(100) on Cmcm BaPd(010)", "family": "joints between two conductors", "design": {"substrate": "BaPd", "film": "NdSb", "fit": 1}, "method": "One abrupt interface between two stoichiometric slabs in vacuum, at 0 K, with the film strained to the substrate. Indices are on the axes of each space group's standard setting. Each crystal was relaxed beforehand in r²SCAN+rVV10 in VASP. The learned potential PET-MAD ranked its faces and endings, and with D3 chose the arrangement, and but for magnetic metals and some other magnets set the film's thinning and inner displacements and each slab's far face, which DFT holds as they are. r²SCAN+rVV10 in our DFT code (PAW, 480 eV, dipole correction) relaxed up to 6 Å on each side of the interface, and the same atoms of each slab alone, for up to three pairs of endings. The values are those of the pair with the highest work of separation less the cost of its two cuts, which is the potential's less what the bare slabs gain in DFT.", "check_against_measurements": {"summary": "The works were compared with published values for 30 pairs. The 6 pairs of solid elements, whose values rest on estimated surface energies, were 0.27 J/m² off (root mean square), but the 24 of a metal on a carbide, nitride or boride, mostly measured as liquid drops and then raised by 28% (the median by which the solid metals' calculated surface energies exceed their liquids' measured surface tensions), were 1.3 J/m² too high on average, and their differences hardly beat predicting none (1.15 against 1.26 J/m²). The work functions of 41 faces, nearly all of elements, were 0.31 eV off, and 0.11 eV too low on average. Works between other compounds, and the distance, are unchecked. About a fifth of the library was added after this comparison: most of its magnets, ordered alloys and semimetals, every crystal of over 24 atoms, and those with Pr, Nd or a noble gas.", "properties": {"work of separation": {"bar": "missed, with an error in a change of 1.18 J/m², against a bar of 0.45 and 1.44 for predicting no change", "least_change_taken_as_resolved": "1.45 J/m²"}, "contact potential": {"bar": "missed, with an error in a change of 0.41 eV, against a bar of 0.30 and 0.82 for predicting no change", "least_change_taken_as_resolved": "0.45 eV"}}}, "warnings": ["The 4f electrons of Nd are held in the core, as for a trivalent atom, by pslibrary's PAW files with an added f projector that was set by agreement with VASP.", "Nothing tests how far the two crystals would react in time, or whether this interface could be grown. Other faces, endings or oxygen contents can give very different values."], "caution": "Some of these results are doubtful; see the notes after them.", "substrate": {"formula": "BaPd", "space_group": "Cmcm", "lattice_lengths_A": [4.395, 11.812, 4.611], "face": "(010)", "cells_in_the_ending": 1, "outer_planes_before_relaxing": "Ba, Pd at 0.8 Å, Pd at 2.5 Å", "on_the_relaxed_bare_face": "each element's outermost atom lies at a depth of 0.0 Å for Ba and 1.0 Å for Pd", "bare_work_function_eV": 2.15}, "film": {"formula": "NdSb", "space_group": "Fm-3m", "lattice_lengths_A": [6.386, 6.386, 6.386], "face": "(100)", "cells_in_the_ending": 1, "outer_planes_before_relaxing": "NdSb, NdSb at 3.2 Å", "on_the_relaxed_bare_face": "each element's outermost atom lies at a depth of 0.0 Å for Sb and 0.2 Å for Nd", "note": "The lattice lengths are the unstrained crystal's, and the bare levels the strained film's.", "bare_work_function_eV": 3.96}, "fit": "1 cell of NdSb(100) on 1 of BaPd(010), with [01-1] along [100], in 20.3 Å² and 16 atoms; the film is strained by +2.1% and −2.7% in the plane and +0.2% along its normal", "values": {"work_of_separation_J_per_m2": 0.85, "shortest_distance_across_A": 3.41, "contact_potential_eV": 1.82}, "standard_errors": {}, "definitions": {"work_of_separation_J_per_m2": "The energy to part the interface into two relaxed slabs, with the film still strained.", "shortest_distance_across_A": "The shortest distance between an atom of the substrate and one of the film.", "contact_potential_eV": "The film's work function less the substrate's, on the bare faces that join."}, "search": ["the learned potential PET-MAD, with D3's dispersion, relaxed 32 placings, and has a work of separation of 0.90 J/m² for this one", "BaPd ends, before relaxing and in one cell of its face, in Ba, Pd at 0.8 Å, Pd at 2.5 Å", "NdSb ends, before relaxing and in one cell of its face, in NdSb, NdSb at 3.2 Å", "the potential has no spin, and was given La in place of Nd"], "other_endings": [], "bonding": "shortest distance across 3.41 Å (Sb–Ba, the film's atom first); contacts within 1.17 times their covalent radii and 0.7 Å of both atoms' shortest: Sb–Ba 4.9 per nm² at 3.41 Å", "structure": {"cell_A": [[4.395, 0.0, 0.0], [0.0, 4.611, 0.0], [0.0, 0.0, 35.84]], "symbols": "Ba Pd Pd Ba Ba Pd Pd Ba Nd Sb Nd Sb Nd Sb Nd Sb", "substrate_atoms": 8, "positions_from_the_learned_potential_A": [[2.2, 1.16, 6.7], [4.39, 3.47, 7.68], [0.0, 1.16, 9.18], [2.19, 3.46, 10.02], [4.39, 1.16, 12.56], [2.18, 3.47, 13.34], [2.19, 1.16, 14.86], [4.39, 3.45, 15.84], [4.37, 3.45, 28.99], [2.17, 1.14, 29.14], [2.17, 1.13, 25.82], [4.36, 3.44, 25.81], [4.36, 3.45, 22.57], [2.17, 1.14, 22.54], [2.17, 1.15, 19.38], [4.36, 3.45, 19.25]], "relaxed_positions_A": [[2.2, 1.16, 6.7], [4.39, 3.47, 7.68], [0.0, 1.16, 9.18], [2.19, 3.46, 10.02], [4.39, 1.16, 12.57], [2.19, 3.46, 13.37], [2.19, 1.16, 14.87], [4.38, 3.46, 15.91], [4.37, 3.46, 28.93], [2.17, 1.15, 29.09], [2.17, 1.14, 25.77], [4.36, 3.45, 25.75], [4.37, 3.45, 22.6], [2.17, 1.14, 22.57], [2.17, 1.15, 19.49], [4.37, 3.45, 19.32]], "largest_force_eV_per_A": 0.021}, "notes_on_the_results": {"warnings": ["NdSb has few states at its Fermi level, which its faces, strain or doping can therefore move, and it's calculated without spin–orbit coupling."]}, "run_times": ["structure search with the learned potential PET-MAD and D3 (16 atoms): 49 s on 16 vCPUs (AMD EPYC).", "r²SCAN+rVV10 relaxation of a slab in our DFT code, 2 runs (8 to 16 atoms): 14 to 203 s each on 16 vCPUs (AMD EPYC, Intel Xeon).", "r²SCAN+rVV10 single point of a slab in our DFT code, 2 runs (8 to 16 atoms): 71 to 291 s each on 16 vCPUs (Intel Xeon).", "r²SCAN+rVV10 relaxation of a slab in our DFT code (8 atoms): 28 s on 16 vCPUs (Intel Xeon).", "r²SCAN+rVV10 single point of a slab in our DFT code (8 atoms): 31 s on 16 vCPUs (Intel Xeon)."]}